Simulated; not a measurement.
{"material": "amorphous Al₀.₆Mg₀.₄O₁.₁₁N₀.₁₂ on GaN", "family": "amorphous insulators on GaN and silicon carbide", "design": {"channel": "GaN", "host": "Al", "guest": "Mg", "share": 0.4, "nitrogen": 0.1}, "what": "one periodic stack of amorphous Al₀.₆Mg₀.₄O₁.₁₁N₀.₁₂ and GaN(0001), with two interfaces", "formula": "Al36Ga120Mg24H18N128O75", "method": "Quenched from the melt with the learned potential PET-MAD, and partly relaxed in r²SCAN with the channel's inner planes held. The barriers use this stack's line-up, HSE06 edges for the channel, and dielectric-dependent PBE0 edges for the vibrating glass. The channel is two mirrored halves, whose backs are capped with hydrogen and face each other across a gap.", "check_against_measurements": {"summary": "Barriers for holes were compared with 18 photoemission values from three groups, mostly of simple oxides on GaN. A change of insulator within one group's values was 0.63 eV off, against 1.03 eV for predicting no change, but among the metal oxides alone it was hardly better than predicting no change. Barriers for electrons failed the same check (1.6 eV off, no better than no change), and oxynitrides, the interface's own dipole and the other properties are unchecked.", "properties": {"barrier for holes": {"bar": "missed, with an error in a change of 0.63 eV, where 0.5 was allowed and predicting no change gives 1.03", "least_change_taken_as_resolved": "0.65 eV"}}, "failed": {"barrier for electrons": "an error in a change of 1.63 eV, against a bar of 0.50 and 1.60 for predicting no change"}}, "known_limit": "Against 12 measured cases on GaN and SiC, ten of this method's conduction edges were within about 0.8 eV, as often high as low. MgO's was about 3 eV too low, and that of an oxide of Al and Ti 1.5 eV too high. So a change in the barrier for electrons between insulators was no better than predicting none.", "caveats": ["By our own rule, a cell is partly crystallised if its cations' strongest Bragg peak is over half a perfect crystal's. Glassy ones have 0.15 to 0.4 of it, and some lie between.", "The hybrid's gaps of these glasses can miss those of real films by about 2 eV either way. Silica's is 9.9 eV against a measured 8.9 (Afanas'ev and Stesmans, 2000), and MgO's barriers on GaN are 2.3 eV for holes and 0.1 for electrons, against a measured 1.2 and 2.8 (Supardan and colleagues, 2019)."], "against_photoemission": "This very pair wasn't compared. In the check's Al₂O₃ on GaN, the insulator's conduction edge over the channel's valence edge is 0.13 eV above the median of 3 series of measurements (whose values span 0.8 eV), and the barrier for holes is within 0.1 eV of the median of 2 series of measurements (whose values span 0.8 eV). In the check's Al₀.₆₄Ti₀.₃₆O₁.₆₈ on GaN, the insulator's conduction edge over the channel's valence edge is 1.55 eV above one group's measured value, and the barrier for holes is 0.66 eV above one group's measured value. Nitrogen moves the valence edge, and this design may miss by another amount.", "quench_ps": 13.8, "partly_crystallised": false, "strongest_bragg_peak_of_the_cations": 0.189, "barriers_ev": {"electrons": 1.752, "holes": 1.0}, "r2scan_gap_at_one_k_point_ev": 1.521, "largest_force_left_ev_angstrom": 0.044, "structure_from_learned_potential": {"lattice_angstrom": [[9.567, 5.524, 0.0], [-9.567, 5.524, 0.0], [0.0, 0.0, 46.72]], "sites_fractional": [["Ga", 0.005, 0.5034, 0.5973], ["Ga", 0.171, 0.8365, 0.6007], ["Ga", 0.0035, 0.0006, 0.6026], ["Ga", 0.1693, 0.3304, 0.6009], ["Ga", 0.3381, 0.6685, 0.6018], ["Ga", 0.3389, 0.1677, 0.6023], ["Ga", 0.5067, 0.4991, 0.6005], ["Ga", 0.675, 0.8362, 0.601], ["Ga", 0.5038, 1.0, 0.6027], ["Ga", 0.6741, 0.3371, 0.5981], ["Ga", 0.8414, 0.6706, 0.5968], ["Ga", 0.8377, 0.1694, 0.5991], ["N", 0.1738, 0.671, 0.5866], ["N", 0.3394, 0.0015, 0.5879], ["N", 0.1716, 0.1658, 0.5876], ["N", 0.3372, 0.4996, 0.5882], ["N", 0.5061, 0.8351, 0.5882], ["N", 0.5035, 0.3319, 0.5867], ["N", 0.6708, 0.6687, 0.5865], ["N", 0.8382, 0.0025, 0.5868], ["N", 0.6685, 0.1658, 0.5871], ["N", 0.8379, 0.5024, 0.5847], ["N", 0.0077, 0.8395, 0.5859], ["N", 0.0053, 0.3353, 0.5862], ["Ga", 0.1684, 0.6682, 0.5448], ["Ga", 0.3344, 0.0005, 0.5457], ["Ga", 0.1672, 0.166, 0.5456], ["Ga", 0.3335, 0.4999, 0.5456], ["Ga", 0.5009, 0.8339, 0.5457], ["Ga", 0.4995, 0.3326, 0.5449], ["Ga", 0.6666, 0.6671, 0.5447], ["Ga", 0.8342, 0.9999, 0.5451], ["Ga", 0.6663, 0.1656, 0.5449], ["Ga", 0.8336, 0.5001, 0.5435], ["Ga", 0.002, 0.8354, 0.5445], ["Ga", 0.0009, 0.3332, 0.5445], ["N", 0.0, 0.5, 0.5313], ["N", 0.1667, 0.8333, 0.5313], ["N", 0.0, 0.0, 0.5313], ["N", 0.1667, 0.3333, 0.5313], ["N", 0.3333, 0.6667, 0.5313], ["N", 0.3333, 0.1667, 0.5313], ["N", 0.5, 0.5, 0.5313], ["N", 0.6667, 0.8333, 0.5313], ["N", 0.5, 0.0, 0.5313], ["N", 0.6667, 0.3333, 0.5313], ["N", 0.8333, 0.6667, 0.5313], ["N", 0.8333, 0.1667, 0.5313], ["Ga", 0.0, 0.5, 0.4894], ["Ga", 0.1667, 0.8333, 0.4894], ["Ga", 0.0, 0.0, 0.4894], ["Ga", 0.1667, 0.3333, 0.4894], ["Ga", 0.3333, 0.6667, 0.4894], ["Ga", 0.3333, 0.1667, 0.4894], ["Ga", 0.5, 0.5, 0.4894], ["Ga", 0.6667, 0.8333, 0.4894], ["Ga", 0.5, 0.0, 0.4894], ["Ga", 0.6667, 0.3333, 0.4894], ["Ga", 0.8333, 0.6667, 0.4894], ["Ga", 0.8333, 0.1667, 0.4894], ["N", 0.1667, 0.6667, 0.4757], ["N", 0.3333, 1.0, 0.4757], ["N", 0.1667, 0.1667, 0.4757], ["N", 0.3333, 0.5, 0.4757], ["N", 0.5, 0.8333, 0.4757], ["N", 0.5, 0.3333, 0.4757], ["N", 0.6667, 0.6667, 0.4757], ["N", 0.8333, 1.0, 0.4757], ["N", 0.6667, 0.1667, 0.4757], ["N", 0.8333, 0.5, 0.4757], ["N", 0.0, 0.8333, 0.4757], ["N", 1.0, 0.3333, 0.4757], ["Ga", 0.1667, 0.6667, 0.4338], ["Ga", 0.3333, 1.0, 0.4338], ["Ga", 0.1667, 0.1667, 0.4338], ["Ga", 0.3333, 0.5, 0.4338], ["Ga", 0.5, 0.8333, 0.4338], ["Ga", 0.5, 0.3333, 0.4338], ["Ga", 0.6667, 0.6667, 0.4338], ["Ga", 0.8333, 1.0, 0.4338], ["Ga", 0.6667, 0.1667, 0.4338], ["Ga", 0.8333, 0.5, 0.4338], ["Ga", 0.0, 0.8333, 0.4338], ["Ga", 1.0, 0.3333, 0.4338], ["N", 0.0, 0.5, 0.4201], ["N", 0.1667, 0.8333, 0.4201], ["N", 0.0, 0.0, 0.4201], ["N", 0.1667, 0.3333, 0.4201], ["N", 0.3333, 0.6667, 0.4201], ["N", 0.3333, 0.1667, 0.4201], ["N", 0.5, 0.5, 0.4201], ["N", 0.6667, 0.8333, 0.4201], ["N", 0.5, 0.0, 0.4201], ["N", 0.6667, 0.3333, 0.4201], ["N", 0.8333, 0.6667, 0.4201], ["N", 0.8333, 0.1667, 0.4201], ["Ga", 0.0, 0.5, 0.3782], ["Ga", 0.1667, 0.8333, 0.3782], ["Ga", 0.0, 0.0, 0.3782], ["Ga", 0.1667, 0.3333, 0.3782], ["Ga", 0.3333, 0.6667, 0.3782], ["Ga", 0.3333, 0.1667, 0.3782], ["Ga", 0.5, 0.5, 0.3782], ["Ga", 0.6667, 0.8333, 0.3782], ["Ga", 0.5, 0.0, 0.3782], ["Ga", 0.6667, 0.3333, 0.3782], ["Ga", 0.8333, 0.6667, 0.3782], ["Ga", 0.8333, 0.1667, 0.3782], ["N", 0.1667, 0.6667, 0.3645], ["N", 0.3333, 1.0, 0.3645], ["N", 0.1667, 0.1667, 0.3645], ["N", 0.3333, 0.5, 0.3645], ["N", 0.5, 0.8333, 0.3645], ["N", 0.5, 0.3333, 0.3645], ["N", 0.6667, 0.6667, 0.3645], ["N", 0.8333, 1.0, 0.3645], ["N", 0.6667, 0.1667, 0.3645], ["N", 0.8333, 0.5, 0.3645], ["N", 0.0, 0.8333, 0.3645], ["N", 1.0, 0.3333, 0.3645], ["H", 0.3333, 1.0, 0.3427], ["H", 0.1667, 0.1667, 0.3427], ["H", 0.3333, 0.5, 0.3427], ["H", 0.5, 0.8333, 0.3427], ["H", 0.6667, 0.6667, 0.3427], ["H", 0.6667, 0.1667, 0.3427], ["H", 0.8333, 0.5, 0.3427], ["H", 0.0, 0.8333, 0.3427], ["H", 1.0, 0.3333, 0.3427], ["Ga", 0.9849, 0.4944, 0.9943], ["Ga", 0.183, 0.837, 0.9988], ["Ga", 0.0205, 0.0089, 0.0024], ["Ga", 0.1724, 0.3434, 0.0014], ["Ga", 0.3336, 0.6648, 0.9989], ["Ga", 0.3293, 0.1656, 0.9995], ["Ga", 0.5023, 0.5009, 0.0016], ["Ga", 0.6681, 0.8323, 0.0075], ["Ga", 0.5123, 0.0051, 0.0013], ["Ga", 0.6671, 0.34, 0.9998], ["Ga", 0.8417, 0.6725, 0.9991], ["Ga", 0.8481, 0.1741, 0.9979], ["N", 0.163, 0.6595, 0.0117], ["N", 0.3437, 0.0046, 0.0136], ["N", 0.1696, 0.178, 0.0159], ["N", 0.339, 0.506, 0.0148], ["N", 0.5002, 0.8305, 0.015], ["N", 0.4952, 0.3306, 0.014], ["N", 0.6731, 0.6681, 0.0144], ["N", 0.8413, 0.0007, 0.0116], ["N", 0.6792, 0.1742, 0.0123], ["N", 0.834, 0.505, 0.014], ["N", 0.0136, 0.8393, 0.0125], ["N", 0.0032, 0.3397, 0.0132], ["Ga", 0.1648, 0.664, 0.0541], ["Ga", 0.334, 0.0004, 0.0554], ["Ga", 0.168, 0.169, 0.0568], ["Ga", 0.3339, 0.5012, 0.056], ["Ga", 0.4974, 0.8321, 0.0568], ["Ga", 0.4991, 0.3321, 0.0556], ["Ga", 0.6677, 0.6647, 0.0566], ["Ga", 0.836, 0.0026, 0.0561], ["Ga", 0.6689, 0.1687, 0.0549], ["Ga", 0.8347, 0.5004, 0.0551], ["Ga", 0.0019, 0.8331, 0.0554], ["Ga", 0.0005, 0.3356, 0.0549], ["N", 0.0, 0.5, 0.0693], ["N", 0.1667, 0.8333, 0.0693], ["N", 0.0, 0.0, 0.0693], ["N", 0.1667, 0.3333, 0.0693], ["N", 0.3333, 0.6667, 0.0693], ["N", 0.3333, 0.1667, 0.0693], ["N", 0.5, 0.5, 0.0693], ["N", 0.6667, 0.8333, 0.0693], ["N", 0.5, 0.0, 0.0693], ["N", 0.6667, 0.3333, 0.0693], ["N", 0.8333, 0.6667, 0.0693], ["N", 0.8333, 0.1667, 0.0693], ["Ga", 0.0, 0.5, 0.1112], ["Ga", 0.1667, 0.8333, 0.1112], ["Ga", 0.0, 0.0, 0.1112], ["Ga", 0.1667, 0.3333, 0.1112], ["Ga", 0.3333, 0.6667, 0.1112], ["Ga", 0.3333, 0.1667, 0.1112], ["Ga", 0.5, 0.5, 0.1112], ["Ga", 0.6667, 0.8333, 0.1112], ["Ga", 0.5, 0.0, 0.1112], ["Ga", 0.6667, 0.3333, 0.1112], ["Ga", 0.8333, 0.6667, 0.1112], ["Ga", 0.8333, 0.1667, 0.1112], ["N", 0.1667, 0.6667, 0.1249], ["N", 0.3333, 1.0, 0.1249], ["N", 0.1667, 0.1667, 0.1249], ["N", 0.3333, 0.5, 0.1249], ["N", 0.5, 0.8333, 0.1249], ["N", 0.5, 0.3333, 0.1249], ["N", 0.6667, 0.6667, 0.1249], ["N", 0.8333, 1.0, 0.1249], ["N", 0.6667, 0.1667, 0.1249], ["N", 0.8333, 0.5, 0.1249], ["N", 0.0, 0.8333, 0.1249], ["N", 1.0, 0.3333, 0.1249], ["Ga", 0.1667, 0.6667, 0.1668], ["Ga", 0.3333, 1.0, 0.1668], ["Ga", 0.1667, 0.1667, 0.1668], ["Ga", 0.3333, 0.5, 0.1668], ["Ga", 0.5, 0.8333, 0.1668], ["Ga", 0.5, 0.3333, 0.1668], ["Ga", 0.6667, 0.6667, 0.1668], ["Ga", 0.8333, 1.0, 0.1668], ["Ga", 0.6667, 0.1667, 0.1668], ["Ga", 0.8333, 0.5, 0.1668], ["Ga", 0.0, 0.8333, 0.1668], ["Ga", 1.0, 0.3333, 0.1668], ["N", 0.0, 0.5, 0.1805], ["N", 0.1667, 0.8333, 0.1805], ["N", 0.0, 0.0, 0.1805], ["N", 0.1667, 0.3333, 0.1805], ["N", 0.3333, 0.6667, 0.1805], ["N", 0.3333, 0.1667, 0.1805], ["N", 0.5, 0.5, 0.1805], ["N", 0.6667, 0.8333, 0.1805], ["N", 0.5, 0.0, 0.1805], ["N", 0.6667, 0.3333, 0.1805], ["N", 0.8333, 0.6667, 0.1805], ["N", 0.8333, 0.1667, 0.1805], ["Ga", 0.0, 0.5, 0.2224], ["Ga", 0.1667, 0.8333, 0.2224], ["Ga", 0.0, 0.0, 0.2224], ["Ga", 0.1667, 0.3333, 0.2224], ["Ga", 0.3333, 0.6667, 0.2224], ["Ga", 0.3333, 0.1667, 0.2224], ["Ga", 0.5, 0.5, 0.2224], ["Ga", 0.6667, 0.8333, 0.2224], ["Ga", 0.5, 0.0, 0.2224], ["Ga", 0.6667, 0.3333, 0.2224], ["Ga", 0.8333, 0.6667, 0.2224], ["Ga", 0.8333, 0.1667, 0.2224], ["N", 0.1667, 0.6667, 0.2361], ["N", 0.3333, 1.0, 0.2361], ["N", 0.1667, 0.1667, 0.2361], ["N", 0.3333, 0.5, 0.2361], ["N", 0.5, 0.8333, 0.2361], ["N", 0.5, 0.3333, 0.2361], ["N", 0.6667, 0.6667, 0.2361], ["N", 0.8333, 1.0, 0.2361], ["N", 0.6667, 0.1667, 0.2361], ["N", 0.8333, 0.5, 0.2361], ["N", 0.0, 0.8333, 0.2361], ["N", 1.0, 0.3333, 0.2361], ["H", 0.3333, 1.0, 0.2579], ["H", 0.1667, 0.1667, 0.2579], ["H", 0.3333, 0.5, 0.2579], ["H", 0.5, 0.8333, 0.2579], ["H", 0.6667, 0.6667, 0.2579], ["H", 0.6667, 0.1667, 0.2579], ["H", 0.8333, 0.5, 0.2579], ["H", 0.0, 0.8333, 0.2579], ["H", 1.0, 0.3333, 0.2579], ["O", 0.595, 0.3669, 0.7702], ["O", 0.083, 0.8629, 0.7903], ["O", 0.9965, 0.511, 0.6369], ["O", 0.3989, 0.1801, 0.9156], ["Mg", 0.2809, 0.5652, 0.7725], ["Mg", 0.0287, 0.7415, 0.9403], ["O", 0.5562, 0.1527, 0.7347], ["O", 0.481, 0.6886, 0.7903], ["O", 0.1426, 0.1949, 0.9155], ["O", 0.0049, 0.3853, 0.6816], ["O", 0.6969, 0.3513, 0.6381], ["Al", 0.8558, 0.3636, 0.6586], ["Al", 0.1211, 0.8021, 0.7061], ["O", 0.644, 0.3728, 0.9629], ["Mg", 0.3649, 0.1111, 0.7232], ["Mg", 0.3414, 0.8266, 0.6649], ["O", 0.4085, 0.8382, 0.8269], ["Al", 0.0368, 0.374, 0.84], ["Mg", 0.8555, 0.5477, 0.8785], ["Mg", 0.9853, 0.9942, 0.7101], ["N", 0.9307, 0.4467, 0.9541], ["N", 0.1735, 0.9849, 0.8582], ["O", 0.3598, 0.6755, 0.9571], ["O", 0.1305, 0.6726, 0.6836], ["Mg", 0.0784, 0.1024, 0.8495], ["Al", 0.3773, 0.8431, 0.9467], ["Mg", 0.7047, 0.0678, 0.9384], ["Al", 0.5171, 0.0292, 0.8328], ["O", 0.9262, 0.5475, 0.7802], ["O", 0.7755, 0.8901, 0.726], ["O", 0.436, 0.1441, 0.818], ["O", 0.1459, 0.3095, 0.6408], ["Al", 0.8459, 0.9875, 0.7577], ["Al", 0.3552, 0.5142, 0.9447], ["O", 0.897, 0.1733, 0.9585], ["O", 0.5085, 0.0024, 0.6435], ["O", 0.8658, 0.6839, 0.6363], ["Mg", 0.1714, 0.0111, 0.661], ["O", 0.8707, 0.9722, 0.8522], ["Mg", 0.5353, 0.1854, 0.6586], ["Mg", 0.1849, 0.4916, 0.6602], ["Al", 0.7809, 0.7812, 0.8565], ["O", 0.1517, 0.3584, 0.7686], ["O", 0.1117, 0.4292, 0.9113], ["O", 0.5329, 0.8272, 0.6885], ["O", 0.7969, 0.1204, 0.7558], ["O", 0.4749, 0.0839, 0.8667], ["O", 0.8412, 0.5214, 0.6772], ["O", 0.6881, 0.6755, 0.8294], ["Al", 0.354, 0.1315, 0.8529], ["O", 0.2783, 0.7436, 0.7763], ["Al", 0.8438, 0.8149, 0.6559], ["Al", 0.2581, 0.671, 0.8332], ["Mg", 0.5159, 0.6615, 0.6613], ["N", 0.0654, 0.9249, 0.9209], ["O", 0.1017, 0.7185, 0.7389], ["Al", 0.4848, 0.3646, 0.8979], ["N", 0.6842, 0.4594, 0.9063], ["O", 0.5284, 0.6367, 0.7331], ["Al", 0.7421, 0.366, 0.934], ["O", 0.5018, 0.5308, 0.9631], ["Mg", 0.6817, 0.3314, 0.7152], ["Al", 0.219, 0.3352, 0.8016], ["Al", 0.0076, 0.665, 0.6557], ["O", 0.9161, 0.7439, 0.8647], ["O", 0.341, 0.6686, 0.6415], ["Mg", 0.4522, 0.6445, 0.8813], ["Al", 0.1302, 0.0326, 0.78], ["Al", 0.4386, 0.2458, 0.7884], ["O", 0.794, 0.025, 0.9083], ["Mg", 0.1978, 0.2315, 0.7407], ["O", 0.6938, 0.8357, 0.6416], ["O", 0.3964, 0.3884, 0.7916], ["O", 0.0606, 0.6829, 0.9], ["Al", 0.7687, 0.5216, 0.7676], ["Al", 0.3697, 0.5216, 0.7166], ["Mg", 0.3582, 0.3145, 0.6714], ["Al", 0.8866, 0.2461, 0.705], ["O", 0.2232, 0.1015, 0.9671], ["O", 0.9262, 0.1202, 0.6907], ["Al", 0.2218, 0.0967, 0.9292], ["O", 0.7006, 0.6556, 0.6785], ["O", 0.8469, 0.1825, 0.6395], ["Al", 0.4931, 0.0911, 0.9042], ["Al", 0.1125, 0.5616, 0.8888], ["Mg", 0.6698, 0.997, 0.6633], ["Al", 0.7309, 0.9694, 0.8745], ["O", 0.2161, 0.8205, 0.9605], ["O", 0.3475, 0.4884, 0.6806], ["O", 0.6849, 0.6217, 0.7734], ["O", 0.5208, 0.8839, 0.7474], ["O", 0.767, 0.9068, 0.7906], ["Mg", 0.0636, 0.5315, 0.7164], ["Al", 0.8215, 0.6459, 0.7021], ["Mg", 0.8, 0.0596, 0.8173], ["O", 0.3486, 0.1637, 0.6424], ["Al", 0.0929, 0.7084, 0.7809], ["O", 0.2073, 0.4882, 0.8187], ["Mg", 0.0711, 0.8233, 0.8309], ["O", 0.1169, 0.6834, 0.821], ["O", 0.9088, 0.362, 0.7329], ["Al", 0.2045, 0.3448, 0.8944], ["O", 0.1121, 0.2919, 0.8611], ["O", 0.55, 0.3396, 0.6841], ["N", 0.3877, 0.472, 0.9075], ["O", 0.6634, 0.1953, 0.9195], ["O", 0.5368, 0.9696, 0.9642], ["O", 0.7643, 0.5294, 0.7299], ["Al", 0.6558, 0.7256, 0.7973], ["Al", 0.9896, 0.1611, 0.6545], ["Mg", 0.3186, 0.7893, 0.7343], ["O", 0.4244, 0.9151, 0.9132], ["O", 0.3913, 0.2957, 0.8656], ["O", 0.304, 0.1305, 0.7637], ["O", 0.1621, 0.8306, 0.641], ["N", 0.9893, 0.998, 0.6436], ["O", 0.6706, 0.0373, 0.848], ["O", 0.979, 0.4628, 0.8633], ["Al", 0.6174, 0.0689, 0.7565], ["O", 0.5732, 0.0256, 0.7938], ["Al", 0.6645, 0.4838, 0.6597], ["O", 0.3028, 0.9239, 0.7041], ["Mg", 0.9586, 0.0308, 0.9215], ["O", 0.9335, 0.2597, 0.813], ["Mg", 0.947, 0.3146, 0.7715], ["Al", 0.5964, 0.8109, 0.7224], ["Mg", 0.6692, 0.5525, 0.944], ["Al", 0.4569, 0.8362, 0.7893], ["O", 0.2598, 0.5832, 0.7291], ["O", 0.5303, 0.496, 0.6394], ["Al", 0.5176, 0.4872, 0.7596], ["O", 0.6469, 0.7835, 0.8782], ["O", 0.1881, 0.3917, 0.9623], ["O", 0.1507, 0.1544, 0.8095], ["O", 0.3817, 0.3854, 0.7338], ["Al", 0.0763, 0.8564, 0.8868], ["O", 0.8485, 0.6904, 0.9605], ["N", 0.9753, 0.8143, 0.6903], ["O", 0.7341, 0.2225, 0.6849], ["N", 0.0281, 0.0514, 0.752], ["O", 0.2194, 0.139, 0.6982], ["Al", 0.0248, 0.354, 0.945], ["O", 0.2735, 0.6346, 0.87]]}, "structure_after_r2scan": {"lattice_angstrom": [[9.567, 5.524, 0.0], [-9.567, 5.524, 0.0], [0.0, 0.0, 46.72]], "sites_fractional": [["Ga", 0.9999, 0.5009, 0.5974], ["Ga", 0.1655, 0.8339, 0.6012], ["Ga", 0.9979, 0.9978, 0.6026], ["Ga", 0.164, 0.3279, 0.6011], ["Ga", 0.3325, 0.6659, 0.602], ["Ga", 0.3331, 0.1651, 0.6026], ["Ga", 0.5014, 0.4969, 0.6003], ["Ga", 0.67, 0.834, 0.6015], ["Ga", 0.4984, 0.9974, 0.6027], ["Ga", 0.6682, 0.3347, 0.598], ["Ga", 0.8361, 0.6684, 0.597], ["Ga", 0.8326, 0.1675, 0.599], ["N", 0.1688, 0.6689, 0.5867], ["N", 0.3341, 0.999, 0.588], ["N", 0.1668, 0.1637, 0.5876], ["N", 0.3322, 0.4974, 0.5881], ["N", 0.5014, 0.8328, 0.5883], ["N", 0.4982, 0.3295, 0.5866], ["N", 0.6664, 0.6671, 0.5865], ["N", 0.833, 0.0004, 0.5867], ["N", 0.6636, 0.1639, 0.5869], ["N", 0.833, 0.5003, 0.5847], ["N", 0.0029, 0.8369, 0.5859], ["N", 0.0009, 0.3336, 0.586], ["Ga", 0.1679, 0.6681, 0.545], ["Ga", 0.3337, 0.0002, 0.5459], ["Ga", 0.1667, 0.1658, 0.5458], ["Ga", 0.3328, 0.4996, 0.5458], ["Ga", 0.5004, 0.8336, 0.5459], ["Ga", 0.4988, 0.3323, 0.545], ["Ga", 0.6661, 0.6671, 0.5448], ["Ga", 0.8336, 0.9995, 0.5452], ["Ga", 0.6656, 0.1653, 0.545], ["Ga", 0.8332, 0.5001, 0.5437], ["Ga", 0.0015, 0.8352, 0.5447], ["Ga", 0.0006, 0.3331, 0.5446], ["N", 0.0, 0.5, 0.5313], ["N", 0.1667, 0.8333, 0.5313], ["N", 0.0, 0.0, 0.5313], ["N", 0.1667, 0.3333, 0.5313], ["N", 0.3333, 0.6667, 0.5313], ["N", 0.3333, 0.1667, 0.5313], ["N", 0.5, 0.5, 0.5313], ["N", 0.6667, 0.8333, 0.5313], ["N", 0.5, 0.0, 0.5313], ["N", 0.6667, 0.3333, 0.5313], ["N", 0.8333, 0.6667, 0.5313], ["N", 0.8333, 0.1667, 0.5313], ["Ga", 0.0, 0.5, 0.4894], ["Ga", 0.1667, 0.8333, 0.4894], ["Ga", 0.0, 0.0, 0.4894], ["Ga", 0.1667, 0.3333, 0.4894], ["Ga", 0.3333, 0.6667, 0.4894], ["Ga", 0.3333, 0.1667, 0.4894], ["Ga", 0.5, 0.5, 0.4894], ["Ga", 0.6667, 0.8333, 0.4894], ["Ga", 0.5, 0.0, 0.4894], ["Ga", 0.6667, 0.3333, 0.4894], ["Ga", 0.8333, 0.6667, 0.4894], ["Ga", 0.8333, 0.1667, 0.4894], ["N", 0.1667, 0.6667, 0.4757], ["N", 0.3333, 1.0, 0.4757], ["N", 0.1667, 0.1667, 0.4757], ["N", 0.3333, 0.5, 0.4757], ["N", 0.5, 0.8333, 0.4757], ["N", 0.5, 0.3333, 0.4757], ["N", 0.6667, 0.6667, 0.4757], ["N", 0.8333, 1.0, 0.4757], ["N", 0.6667, 0.1667, 0.4757], ["N", 0.8333, 0.5, 0.4757], ["N", 0.0, 0.8333, 0.4757], ["N", 1.0, 0.3333, 0.4757], ["Ga", 0.1667, 0.6667, 0.4338], ["Ga", 0.3333, 1.0, 0.4338], ["Ga", 0.1667, 0.1667, 0.4338], ["Ga", 0.3333, 0.5, 0.4338], ["Ga", 0.5, 0.8333, 0.4338], ["Ga", 0.5, 0.3333, 0.4338], ["Ga", 0.6667, 0.6667, 0.4338], ["Ga", 0.8333, 1.0, 0.4338], ["Ga", 0.6667, 0.1667, 0.4338], ["Ga", 0.8333, 0.5, 0.4338], ["Ga", 0.0, 0.8333, 0.4338], ["Ga", 1.0, 0.3333, 0.4338], ["N", 0.0, 0.5, 0.4201], ["N", 0.1667, 0.8333, 0.4201], ["N", 0.0, 0.0, 0.4201], ["N", 0.1667, 0.3333, 0.4201], ["N", 0.3333, 0.6667, 0.4201], ["N", 0.3333, 0.1667, 0.4201], ["N", 0.5, 0.5, 0.4201], ["N", 0.6667, 0.8333, 0.4201], ["N", 0.5, 0.0, 0.4201], ["N", 0.6667, 0.3333, 0.4201], ["N", 0.8333, 0.6667, 0.4201], ["N", 0.8333, 0.1667, 0.4201], ["Ga", 0.0, 0.5, 0.3782], ["Ga", 0.1667, 0.8333, 0.3782], ["Ga", 0.0, 0.0, 0.3782], ["Ga", 0.1667, 0.3333, 0.3782], ["Ga", 0.3333, 0.6667, 0.3782], ["Ga", 0.3333, 0.1667, 0.3782], ["Ga", 0.5, 0.5, 0.3782], ["Ga", 0.6667, 0.8333, 0.3782], ["Ga", 0.5, 0.0, 0.3782], ["Ga", 0.6667, 0.3333, 0.3782], ["Ga", 0.8333, 0.6667, 0.3782], ["Ga", 0.8333, 0.1667, 0.3782], ["N", 0.1667, 0.6667, 0.3645], ["N", 0.3333, 1.0, 0.3645], ["N", 0.1667, 0.1667, 0.3645], ["N", 0.3333, 0.5, 0.3645], ["N", 0.5, 0.8333, 0.3645], ["N", 0.5, 0.3333, 0.3645], ["N", 0.6667, 0.6667, 0.3645], ["N", 0.8333, 1.0, 0.3645], ["N", 0.6667, 0.1667, 0.3645], ["N", 0.8333, 0.5, 0.3645], ["N", 0.0, 0.8333, 0.3645], ["N", 1.0, 0.3333, 0.3645], ["H", 0.3333, 1.0, 0.3427], ["H", 0.1667, 0.1667, 0.3427], ["H", 0.3333, 0.5, 0.3427], ["H", 0.5, 0.8333, 0.3427], ["H", 0.6667, 0.6667, 0.3427], ["H", 0.6667, 0.1667, 0.3427], ["H", 0.8333, 0.5, 0.3427], ["H", 0.0, 0.8333, 0.3427], ["H", 1.0, 0.3333, 0.3427], ["Ga", 0.9761, 0.4873, 0.9937], ["Ga", 0.1748, 0.8319, 0.999], ["Ga", 0.0263, 0.0108, 0.999], ["Ga", 0.1672, 0.3421, 0.0018], ["Ga", 0.3301, 0.6634, 0.9991], ["Ga", 0.3209, 0.162, 0.0001], ["Ga", 0.4967, 0.4984, 0.0014], ["Ga", 0.6669, 0.8319, 0.0069], ["Ga", 0.5064, 0.002, 0.0013], ["Ga", 0.6624, 0.3375, 0.9996], ["Ga", 0.8364, 0.6701, 0.9993], ["Ga", 0.843, 0.1693, 0.9973], ["N", 0.1593, 0.6568, 0.0118], ["N", 0.3377, 0.0019, 0.0134], ["N", 0.1667, 0.1786, 0.0165], ["N", 0.3347, 0.5047, 0.015], ["N", 0.4983, 0.8295, 0.015], ["N", 0.4898, 0.3278, 0.014], ["N", 0.6679, 0.6656, 0.0144], ["N", 0.8417, 0.9992, 0.0111], ["N", 0.6743, 0.1711, 0.012], ["N", 0.8293, 0.5024, 0.0141], ["N", 0.0089, 0.8377, 0.0125], ["N", 0.9969, 0.3357, 0.0132], ["Ga", 0.1641, 0.6636, 0.054], ["Ga", 0.3334, 0.0002, 0.0553], ["Ga", 0.167, 0.1687, 0.0569], ["Ga", 0.3332, 0.5008, 0.056], ["Ga", 0.4975, 0.832, 0.0566], ["Ga", 0.4982, 0.3318, 0.0554], ["Ga", 0.6672, 0.6647, 0.0563], ["Ga", 0.837, 0.0026, 0.0553], ["Ga", 0.6687, 0.1684, 0.0546], ["Ga", 0.8343, 0.5003, 0.055], ["Ga", 0.0015, 0.8338, 0.0548], ["Ga", 0.9995, 0.3349, 0.0548], ["N", 0.0, 0.5, 0.0693], ["N", 0.1667, 0.8333, 0.0693], ["N", 0.0, 0.0, 0.0693], ["N", 0.1667, 0.3333, 0.0693], ["N", 0.3333, 0.6667, 0.0693], ["N", 0.3333, 0.1667, 0.0693], ["N", 0.5, 0.5, 0.0693], ["N", 0.6667, 0.8333, 0.0693], ["N", 0.5, 0.0, 0.0693], ["N", 0.6667, 0.3333, 0.0693], ["N", 0.8333, 0.6667, 0.0693], ["N", 0.8333, 0.1667, 0.0693], ["Ga", 0.0, 0.5, 0.1112], ["Ga", 0.1667, 0.8333, 0.1112], ["Ga", 0.0, 0.0, 0.1112], ["Ga", 0.1667, 0.3333, 0.1112], ["Ga", 0.3333, 0.6667, 0.1112], ["Ga", 0.3333, 0.1667, 0.1112], ["Ga", 0.5, 0.5, 0.1112], ["Ga", 0.6667, 0.8333, 0.1112], ["Ga", 0.5, 0.0, 0.1112], ["Ga", 0.6667, 0.3333, 0.1112], ["Ga", 0.8333, 0.6667, 0.1112], ["Ga", 0.8333, 0.1667, 0.1112], ["N", 0.1667, 0.6667, 0.1249], ["N", 0.3333, 1.0, 0.1249], ["N", 0.1667, 0.1667, 0.1249], ["N", 0.3333, 0.5, 0.1249], ["N", 0.5, 0.8333, 0.1249], ["N", 0.5, 0.3333, 0.1249], ["N", 0.6667, 0.6667, 0.1249], ["N", 0.8333, 1.0, 0.1249], ["N", 0.6667, 0.1667, 0.1249], ["N", 0.8333, 0.5, 0.1249], ["N", 0.0, 0.8333, 0.1249], ["N", 1.0, 0.3333, 0.1249], ["Ga", 0.1667, 0.6667, 0.1668], ["Ga", 0.3333, 1.0, 0.1668], ["Ga", 0.1667, 0.1667, 0.1668], ["Ga", 0.3333, 0.5, 0.1668], ["Ga", 0.5, 0.8333, 0.1668], ["Ga", 0.5, 0.3333, 0.1668], ["Ga", 0.6667, 0.6667, 0.1668], ["Ga", 0.8333, 1.0, 0.1668], ["Ga", 0.6667, 0.1667, 0.1668], ["Ga", 0.8333, 0.5, 0.1668], ["Ga", 0.0, 0.8333, 0.1668], ["Ga", 1.0, 0.3333, 0.1668], ["N", 0.0, 0.5, 0.1805], ["N", 0.1667, 0.8333, 0.1805], ["N", 0.0, 0.0, 0.1805], ["N", 0.1667, 0.3333, 0.1805], ["N", 0.3333, 0.6667, 0.1805], ["N", 0.3333, 0.1667, 0.1805], ["N", 0.5, 0.5, 0.1805], ["N", 0.6667, 0.8333, 0.1805], ["N", 0.5, 0.0, 0.1805], ["N", 0.6667, 0.3333, 0.1805], ["N", 0.8333, 0.6667, 0.1805], ["N", 0.8333, 0.1667, 0.1805], ["Ga", 0.0, 0.5, 0.2224], ["Ga", 0.1667, 0.8333, 0.2224], ["Ga", 0.0, 0.0, 0.2224], ["Ga", 0.1667, 0.3333, 0.2224], ["Ga", 0.3333, 0.6667, 0.2224], ["Ga", 0.3333, 0.1667, 0.2224], ["Ga", 0.5, 0.5, 0.2224], ["Ga", 0.6667, 0.8333, 0.2224], ["Ga", 0.5, 0.0, 0.2224], ["Ga", 0.6667, 0.3333, 0.2224], ["Ga", 0.8333, 0.6667, 0.2224], ["Ga", 0.8333, 0.1667, 0.2224], ["N", 0.1667, 0.6667, 0.2361], ["N", 0.3333, 1.0, 0.2361], ["N", 0.1667, 0.1667, 0.2361], ["N", 0.3333, 0.5, 0.2361], ["N", 0.5, 0.8333, 0.2361], ["N", 0.5, 0.3333, 0.2361], ["N", 0.6667, 0.6667, 0.2361], ["N", 0.8333, 1.0, 0.2361], ["N", 0.6667, 0.1667, 0.2361], ["N", 0.8333, 0.5, 0.2361], ["N", 0.0, 0.8333, 0.2361], ["N", 1.0, 0.3333, 0.2361], ["H", 0.3333, 1.0, 0.2579], ["H", 0.1667, 0.1667, 0.2579], ["H", 0.3333, 0.5, 0.2579], ["H", 0.5, 0.8333, 0.2579], ["H", 0.6667, 0.6667, 0.2579], ["H", 0.6667, 0.1667, 0.2579], ["H", 0.8333, 0.5, 0.2579], ["H", 0.0, 0.8333, 0.2579], ["H", 1.0, 0.3333, 0.2579], ["O", 0.5664, 0.3573, 0.7712], ["O", 0.0528, 0.852, 0.7902], ["O", 0.9853, 0.5056, 0.6368], ["O", 0.3734, 0.1699, 0.9183], ["Mg", 0.2563, 0.5571, 0.7728], ["Mg", 0.0142, 0.7419, 0.9404], ["O", 0.5357, 0.146, 0.7348], ["O", 0.4537, 0.6816, 0.791], ["O", 0.1228, 0.193, 0.9177], ["O", 0.9906, 0.3788, 0.6816], ["O", 0.6853, 0.3463, 0.6379], ["Al", 0.8428, 0.3575, 0.658], ["Al", 0.1007, 0.7948, 0.7065], ["O", 0.63, 0.3685, 0.9634], ["Mg", 0.3432, 0.1041, 0.7243], ["Mg", 0.3308, 0.8205, 0.6658], ["O", 0.3754, 0.8292, 0.8281], ["Al", 0.0076, 0.3629, 0.8413], ["Mg", 0.8283, 0.538, 0.8786], ["Mg", 0.9577, 0.9829, 0.7113], ["N", 0.9095, 0.4255, 0.9548], ["N", 0.1385, 0.9744, 0.8585], ["O", 0.3472, 0.6714, 0.9575], ["O", 0.1123, 0.666, 0.6841], ["Mg", 0.0408, 0.0886, 0.8482], ["Al", 0.3616, 0.8363, 0.9467], ["Mg", 0.6865, 0.0613, 0.938], ["Al", 0.4819, 0.0206, 0.8344], ["O", 0.8989, 0.5324, 0.78], ["O", 0.7492, 0.8926, 0.7266], ["O", 0.4048, 0.138, 0.8198], ["O", 0.1343, 0.3045, 0.6408], ["Al", 0.8207, 0.9818, 0.7592], ["Al", 0.3406, 0.5097, 0.9449], ["O", 0.8848, 0.1591, 0.9576], ["O", 0.4991, 0.9977, 0.6434], ["O", 0.856, 0.6799, 0.6364], ["Mg", 0.1594, 0.0069, 0.6619], ["O", 0.8379, 0.9588, 0.8517], ["Mg", 0.5239, 0.1793, 0.6591], ["Mg", 0.1724, 0.486, 0.6604], ["Al", 0.7477, 0.7701, 0.8566], ["O", 0.1243, 0.3525, 0.7693], ["O", 0.0936, 0.421, 0.9112], ["O", 0.5118, 0.8196, 0.6884], ["O", 0.7682, 0.1125, 0.7617], ["O", 0.4418, 0.0776, 0.8682], ["O", 0.8276, 0.5149, 0.6772], ["O", 0.6572, 0.6601, 0.8298], ["Al", 0.3177, 0.1214, 0.8545], ["O", 0.249, 0.7332, 0.7771], ["Al", 0.8338, 0.8097, 0.6566], ["Al", 0.2255, 0.6606, 0.8341], ["Mg", 0.5036, 0.6543, 0.6619], ["N", 0.0373, 0.919, 0.9214], ["O", 0.0754, 0.7083, 0.739], ["Al", 0.4598, 0.3573, 0.8997], ["N", 0.659, 0.4475, 0.9068], ["O", 0.505, 0.6314, 0.7335], ["Al", 0.7219, 0.3563, 0.934], ["O", 0.4886, 0.5272, 0.9632], ["Mg", 0.6664, 0.322, 0.7156], ["Al", 0.1891, 0.3278, 0.8024], ["Al", 0.9947, 0.658, 0.6556], ["O", 0.8827, 0.7332, 0.8658], ["O", 0.3287, 0.6628, 0.6414], ["Mg", 0.4233, 0.6404, 0.8826], ["Al", 0.1033, 0.0236, 0.7803], ["Al", 0.409, 0.2377, 0.7897], ["O", 0.7702, 0.0195, 0.9071], ["Mg", 0.1724, 0.2261, 0.7421], ["O", 0.6835, 0.831, 0.642], ["O", 0.367, 0.3805, 0.7921], ["O", 0.0332, 0.6745, 0.9005], ["Al", 0.7409, 0.511, 0.768], ["Al", 0.3482, 0.5152, 0.717], ["Mg", 0.344, 0.3066, 0.673], ["Al", 0.87, 0.2387, 0.7037], ["O", 0.1899, 0.0826, 0.9692], ["O", 0.906, 0.1103, 0.6898], ["Al", 0.1939, 0.0872, 0.9304], ["O", 0.6851, 0.6472, 0.6785], ["O", 0.8388, 0.1818, 0.639], ["Al", 0.4669, 0.0823, 0.9054], ["Al", 0.0847, 0.5512, 0.89], ["Mg", 0.6572, 0.9897, 0.664], ["Al", 0.7036, 0.9635, 0.8734], ["O", 0.2016, 0.8165, 0.9603], ["O", 0.3335, 0.4828, 0.6809], ["O", 0.6581, 0.6122, 0.7736], ["O", 0.493, 0.8764, 0.7481], ["O", 0.7384, 0.8951, 0.7913], ["Mg", 0.0395, 0.5221, 0.7169], ["Al", 0.8036, 0.6362, 0.7024], ["Mg", 0.7544, 0.0576, 0.8138], ["O", 0.3378, 0.1582, 0.6425], ["Al", 0.0636, 0.6971, 0.7816], ["O", 0.1773, 0.479, 0.8199], ["Mg", 0.0375, 0.8126, 0.8312], ["O", 0.0849, 0.6733, 0.8216], ["O", 0.8824, 0.3459, 0.7322], ["Al", 0.1899, 0.334, 0.8934], ["O", 0.0843, 0.2794, 0.8615], ["O", 0.537, 0.3337, 0.684], ["N", 0.3692, 0.468, 0.908], ["O", 0.6383, 0.1854, 0.9201], ["O", 0.5213, 0.9631, 0.964], ["O", 0.7436, 0.5196, 0.7302], ["Al", 0.6274, 0.7147, 0.7979], ["Al", 0.978, 0.1552, 0.6542], ["Mg", 0.2919, 0.7797, 0.7354], ["O", 0.4051, 0.9057, 0.9132], ["O", 0.3482, 0.2814, 0.8693], ["O", 0.2786, 0.121, 0.7645], ["O", 0.1507, 0.8242, 0.6413], ["N", 0.9785, 0.9927, 0.6432], ["O", 0.6397, 0.0333, 0.8479], ["O", 0.9504, 0.4517, 0.8647], ["Al", 0.5896, 0.0602, 0.7578], ["O", 0.5388, 0.0161, 0.7948], ["Al", 0.65, 0.4768, 0.6599], ["O", 0.2818, 0.9164, 0.7047], ["Mg", 0.9348, 0.0307, 0.9217], ["O", 0.9048, 0.2535, 0.814], ["Mg", 0.9203, 0.3125, 0.7728], ["Al", 0.5703, 0.8054, 0.7233], ["Mg", 0.655, 0.5476, 0.944], ["Al", 0.4262, 0.8268, 0.7909], ["O", 0.236, 0.5749, 0.7291], ["O", 0.52, 0.4921, 0.6391], ["Al", 0.49, 0.4772, 0.7606], ["O", 0.6153, 0.7773, 0.8777], ["O", 0.176, 0.3874, 0.9629], ["O", 0.1244, 0.1469, 0.8093], ["O", 0.3565, 0.378, 0.7344], ["Al", 0.0423, 0.8475, 0.8872], ["O", 0.8353, 0.6813, 0.9608], ["N", 0.9556, 0.8085, 0.6906], ["O", 0.7177, 0.214, 0.6839], ["N", 0.0027, 0.0447, 0.7523], ["O", 0.2051, 0.134, 0.6979], ["Al", 0.012, 0.342, 0.9445], ["O", 0.244, 0.6257, 0.8706]]}, "definitions": "The barrier for holes is the channel's valence edge less the insulator's, and that for electrons is the insulator's conduction edge less the channel's. By our own rule, the glass's valence edge passes over one filled level for every 20 anions, which in oxides usually puts it 0.2 to 0.7 eV under the highest, and with nitrogen can put it further. Its conduction edge passes over up to as many empty levels that are spread over fewer than ten atoms.", "run_times": ["r²SCAN and HSE06 on the channel's crystal (4 atoms): 11 s on 16 vCPUs (Intel Xeon).", "melt, quench and vibrations of the glass with PET-MAD, 6 runs (130 atoms): 2,244 to 2,586 s each on 4 vCPUs (AMD EPYC).", "r²SCAN relaxation of the glass in the DFT code, 6 runs (130 atoms): 217 to 1,119 s each on 16 vCPUs (Intel Xeon).", "levels of the glass in the DFT code, once with HSE06 and twice with dielectric-dependent PBE0, 6 runs (130 atoms): 269 to 366 s each on 16 vCPUs (Intel Xeon).", "melt and quench of the insulator on the channel with PET-MAD, 10 runs (311 atoms): 1,454 to 2,115 s each on 16 vCPUs (AMD EPYC).", "r²SCAN relaxation of the stack in the DFT code, 10 runs (401 atoms): 315 to 1,125 s each on 16 vCPUs (Intel Xeon)."]}